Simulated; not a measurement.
{"formula": "SrFeF4", "space_group": "I4/mcm", "property": "band gap", "method": {"name": "HSE06, without phonons or spin–orbit coupling", "program": "dft", "known_error": "In our tests on 44 magnetic insulators of 3d metals, HSE06 missed the measured gap, mostly an edge of absorption, by 0.7 eV on average, and was usually too wide."}, "notes": ["Those differ slightly, which adds to the error of any difference between the runs, and can by itself fail a check.", "Whether the gap is direct is judged in the zone of the magnetic cell, which is twice as large as the crystal's primitive cell and folds its bands.", "Excitations within a partly filled d shell can absorb light far below this gap.", "The remaining notes are on the crystal's structure and ground state.", "r²SCAN+U can choose the wrong magnetic order, or give one to a crystal that really has none."], "caution": "Some of these results are doubtful; see the notes after them.", "structure": {"cell": {"a": 5.697, "c": 10.898}, "sites": [["Sr", "4a", 0, 0, 0.25], ["Fe", "4d", 0, 0.5, 0], ["F", "16l", 0.1767, 0.6767, 0.1261]], "relaxed_in": "r²SCAN+U (U = 2.5 eV on Fe)", "starting_structure": "a calculated one from the Alexandria database"}, "values": {"band_gap_eV": 4.38, "gap_type": "indirect, but nearly direct", "least_direct_gap_eV": 4.41, "sizes_of_the_largest_moments_within_atomic_spheres_μB": {"Fe": 3.46}}, "ground_state": {"method": "r²SCAN+U", "program": "dft", "energy_above_hull_meV_per_atom": 58, "band_gap_eV": 3.48, "magnetic_order": "antiferromagnetic", "kind_of_order_is_decided_in_this_method": false}, "notes_on_the_results": {"notes": ["HSE06's state is the lower of two that were found with the d or f orbitals filled differently, by 15 meV per atom.", "The remaining notes are on the crystal's structure and ground state.", "Another structure of this formula, one built by analogy with a form of BaFeF₄, in space group Cmc2_1, lies 24 meV per atom below the crystal.", "The magnetic order is undecided, since the lowest states are too close to rank with confidence."]}, "run_times": {"this_property": ["HSE06 single point with band energies (24 atoms, 18 k-points, bands at 4 k-points, spin-polarised): 48 s on 16 vCPUs (AMD EPYC).", "PBEsol+U single point, 2 runs (24 atoms, 8 k-points, spin-polarised): 9 to 11 s each on 4 vCPUs (AMD EPYC).", "PBEsol+U search for the lowest filling of the orbitals (24 atoms, 8 k-points, spin-polarised, light settings): 57 s on 4 vCPUs (AMD EPYC).", "HSE06 single point with band energies (24 atoms, 18 k-points, bands at 4 k-points, spin-polarised): 5.0 min on 16 vCPUs (AMD EPYC).", "Together these used 99 vCPU-minutes."]}}